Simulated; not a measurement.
{"formula": "C14H10ClN3O3S", "space_group": "P-1", "property": "refractive index and optical absorption", "method": {"name": "r²SCAN+rVV10 by independent particles, moved to HSE06's gap, without excitons, local fields, phonons or spin–orbit coupling", "program": "dft", "known_error": "In our tests on three crystals of molecules or rare-gas atoms the refractive index was 6 to 9% too high, partly because their relaxed cells are denser than the measured ones."}, "notes": ["Local fields, which are strong in a molecule or a molecular ion, would lower the index most along its bonds, and can halve the birefringence, though they hardly changed a carbonate's.", "The onsets rest on HSE06's gap, which is too narrow in such crystals, and leave out excitons, which lower a real edge and so take back much of that error, or reverse it. In our two tests, that gap lay 0.3 and 0.4 eV above the measured edge of absorption.", "Coordinates of k are in the reciprocal axes of the conventional cell.", "The remaining notes are on the crystal's structure and ground state.", "In a crystal of molecules, the gap in r²SCAN+rVV10 was typically 35 to 45% narrower than by G₀W₀ in our tests."], "values": {"refractive_index_at_long_wavelengths": 1.86, "electronic_permittivity": 3.47, "refractive_index_at_589_nm": 1.94, "refractive_index_at_589_nm_by_polarisation": {"at 49° from a": 1.66, "at 21° from b": 2.01, "at 42° from c": 2.13}, "birefringence_at_long_wavelengths": 0.39, "birefringence_at_589_nm": 0.473, "abbe_number": 12, "onset_of_direct_absorption_at_1_per_μm_eV": 2.94, "onset_above_band_gap_eV": 0.01, "onset_of_direct_absorption_at_10_per_μm_eV": 3.39, "direct_absorption_at_589_nm_per_μm": 0, "efficiency_of_an_ideal_solar_cell_0.5_μm_thick_by_direct_absorption_percent": 5.0}, "structure": {"cell": {"a": 5.755, "b": 9.844, "c": 12.729, "alpha": 89.41, "beta": 97.38, "gamma": 103.77}, "sites": [["C", "2i", 0.0218, 0.1232, 0.1367], ["C", "2i", 0.0486, 0.2126, 0.7675], ["C", "2i", 0.0596, 0.3026, 0.8525], ["C", "2i", 0.0714, 0.2576, 0.2995], ["C", "2i", 0.101, 0.6127, 0.1449], ["C", "2i", 0.1268, 0.6902, 0.7404], ["C", "2i", 0.1436, 0.1631, 0.2369], ["C", "2i", 0.1305, 0.793, 0.3168], ["C", "2i", 0.1754, 0.8238, 0.9016], ["C", "2i", 0.2059, 0.2956, 0.407], ["C", "2i", 0.2505, 0.7301, 0.8404], ["C", "2i", 0.2803, 0.6193, 0.2298], ["C", "2i", 0.2959, 0.7102, 0.3149], ["C", "2i", 0.3696, 0.1676, 0.5585], ["H", "2i", 0.0808, 0.0502, 0.0893], ["H", "2i", 0.0889, 0.5442, 0.0778], ["H", "2i", 0.1077, 0.0882, 0.4381], ["H", "2i", 0.143, 0.86, 0.3853], ["H", "2i", 0.1793, 0.1498, 0.7674], ["H", "2i", 0.2964, 0.1211, 0.2677], ["H", "2i", 0.2749, 0.8549, 0.9791], ["H", "2i", 0.4053, 0.6897, 0.8702], ["H", "2i", 0.4088, 0.5547, 0.23], ["H", "2i", 0.4899, 0.6223, 0.4369], ["O", "2i", 0.275, 0.3969, 0.0113], ["O", "2i", 0.2914, 0.4149, 0.4412], ["O", "2i", 0.3657, 0.2182, 0.9439], ["N", "2i", 0.2291, 0.1785, 0.464], ["N", "2i", 0.2464, 0.3067, 0.9418], ["N", "2i", 0.4763, 0.7146, 0.402], ["S", "2i", 0.3314, 0.0107, 0.6149], ["Cl", "2i", 0.2338, 0.5828, 0.6611]], "relaxed_in": "r²SCAN+rVV10", "starting_structure": "a measured one from the Crystallography Open Database"}, "ground_state": {"method": "r²SCAN+rVV10", "program": "dft", "energy_above_hull_meV_per_atom": 353, "magnetic_order": "none"}, "notes_on_the_results": {"notes": ["Every transition is moved up by 0.85 eV, which makes the least direct gap 2.94 eV, as in HSE06. That is also its band gap, to within 0.02 eV.", "The transition across r²SCAN+rVV10's least direct gap, at the zone-boundary point k = (0.5, 0, 0), is forbidden or nearly so: its Kane energy 2|p|²/m is under 0.01 eV. The first transition at that point whose mean Kane energy is 1 eV or more lies 1.58 eV higher.", "Some polarisation reaches 1 per μm at 2.94 eV, and at 3.85 eV all of them do, a spread of 0.91 eV. The first polarisation lies at 32° from a and the last at 44° from c, 72° apart.", "Up to 10 eV, the mean ε₂, smoothed by 0.1 eV, has 5 peaks, of which the lowest in energy and the most prominent are 1.0 at 3.4 eV, 3.0 at 4.4 eV, 3.5 at 6.2 eV and 2.3 at 7.2 eV.", "Sunlight (AM1.5G) offers 2.3 mA/cm² above the band gap of 2.93 eV, of which a film 500 nm thick on a mirror, with no reflection at its front, absorbs 2.1. With only the radiative loss of a perfect absorber with that gap, a film's efficiency would be 5.0%.", "The remaining notes are on the crystal's structure and ground state.", "Its volume ends 7% smaller than in the measured structure from which it began. The calculation leaves out thermal and zero-point expansion."]}, "run_times": {"this_property": ["HSE06 single point with band energies (64 atoms, 16 k-points, bands at 4 k-points): 69 s on 32 vCPUs (Intel Xeon).", "r²SCAN+rVV10 single point with independent-particle optics (64 atoms, 24 k-points, 12-point k-mesh for the optics, 274 bands, k·p interpolation between the k-points): 53 s on 16 vCPUs (Intel Xeon).", "r²SCAN+rVV10 single point with independent-particle optics (64 atoms, 24 k-points, 1 k-point for the optics, 85 empty bands): 75 s on 16 vCPUs (Intel Xeon).", "Together these used 71 vCPU-minutes."]}}